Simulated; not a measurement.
{"formula": "Cu2Co3O8", "space_group": "P-1", "property": "effective masses", "method": {"name": "r²SCAN+U without spin–orbit coupling or phonons, as the bare bands' conductivity masses, averaged over each edge's carriers at 300 K", "program": "The DFT code and BoltzTraP2 26.3.1", "known_error": "We have no test on magnets, whose masses depend strongly on the functional and the U."}, "notes": ["A carrier's mass is the harmonic mean over directions.", "The distance to the next band is the least at one k-point, among the states within 0.1 eV of the edge.", "The moments are held in their order, which a real crystal may have lost at 300 K. Another order, even of nearly the same energy, can halve or double a heavy mass.", "These masses can depend strongly on the U, and with the same U two codes differed by a quarter in one of our tests. Real carriers in such a crystal may hop as small polarons, which are left out.", "The remaining notes are on the crystal's structure and ground state.", "r²SCAN binds monovalent Cu in oxides too weakly against divalent Cu and the metal, by about 0.1 eV for each Cu atom in our test against measurement. So it makes Cu₂O unstable against CuO and Cu, though the real one is stable.", "r²SCAN+U can choose the wrong magnetic order, or give one to a crystal that really has none.", "With a U, an order of the d orbitals can distort a crystal far more than it really does."], "caution": "Some of these results are doubtful; see the notes after them.", "values": {"electron_mass_mₑ": 2.5, "electron_masses_by_direction_mₑ": {"at 20° from the normal to the ac plane": 1.0, "at 3° from a": 5.1, "normal to the ab plane": 38}, "electron_density_of_states_mass_mₑ": 3.2, "effective_density_of_conduction_states_at_300_K_per_cm3": 1.4e+20, "distance_to_the_next_conduction_band_of_its_spin_eV": 0.34, "hole_mass_mₑ": 1.9, "hole_masses_by_direction_mₑ": {"at 20° from the normal to the ac plane": 0.72, "at 4° from a": 5.2, "normal to the ab plane": 28}, "hole_density_of_states_mass_mₑ": 2.8, "effective_density_of_valence_states_at_300_K_per_cm3": 1.2e+20, "distance_to_the_next_valence_band_of_its_spin_eV": 0.12}, "structure": {"cell": {"a": 4.845, "b": 5.209, "c": 5.525, "alpha": 107.58, "beta": 90.19, "gamma": 116.66}, "sites": [["Cu", "2i", 0.2174, 0.4428, 0.6276], ["Co", "1a", 0, 0, 0], ["Co", "2i", 0.4742, 0.9672, 0.2456], ["O", "2i", 0.0493, 0.761, 0.1655], ["O", "2i", 0.0827, 0.7744, 0.6937], ["O", "2i", 0.4468, 0.2247, 0.0743], ["O", "2i", 0.4827, 0.2512, 0.553]], "relaxed_in": "r²SCAN+U (U = 2.3 eV on Co)", "starting_structure": "a calculated one from the Alexandria database"}, "ground_state": {"method": "r²SCAN+U", "program": "dft", "energy_above_hull_meV_per_atom": 79, "magnetic_order": "antiferromagnetic"}, "notes_on_the_results": {"notes": ["The gap of these bands, 0.25 eV, is well under HSE06's, 0.78, but HSE06 can overstate the gaps of such compounds, so either may be the nearer.", "The magnetic cell is twice as large as the crystal's primitive cell. That folds the bands, so the next band can be the same one, brought from another wavevector.", "The remaining notes are on the crystal's structure and ground state.", "The crystal's relaxation began in space group C2/m with 13 atoms in the primitive cell, and didn't keep that symmetry.", "One compound that might be among its lowest competing phases, Cu₅Co₁₉O₃₂ (structure by analogy, space group R3m, with 56 atoms in its primitive cell), went uncalculated, so the energy above the hull may be too low.", "Against the structure on which the magnetic orders were first compared, the lowest one's relaxation strains the crystal by up to 15.4% and shifts atoms by up to 0.52 Å.", "The crystal has moments on Cu, which has no U, and in our tests on such compounds so narrow a gap in r²SCAN+U was typically a seventh of HSE06's."]}, "run_times": {"this_property": ["r²SCAN+U single point with band energies, 5 runs (26 atoms, 168 k-points, spin-polarised): from 45 s (bands at 122 k-points) to 1.7 min (bands at 320 k-points) on 16 vCPUs (AMD EPYC), summing to 6.4 min.", "BoltzTraP2, band interpolation and Boltzmann transport (26 atoms, 12 bands, 642 irreducible k-points): 17 s on 4 vCPUs (AMD EPYC).", "Together these used 1.7 vCPU-hours."]}}